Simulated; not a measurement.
{"material": "HfO2 with Sc on 6.25% of the cation sites and compensating vacancies on 1.56% of the O sites, as a (001) film at +2% biaxial strain", "series": ["Fluorite oxides with 2 Sc on cation sites and 1 anion vacancy, in a cell of 32 formula units, as a (001) film at +2% strain: the host changes", "HfO2 with 2 X on cation sites and 1 anion vacancy, in a cell of 32 formula units, as a (001) film at +2% strain: the element X changes", "HfO2 with 2 Sc on cation sites and 1 anion vacancy, in a cell of 32 formula units, as a (001) film: the strain changes", "HfO2 with 2n Sc on cation sites and n anion vacancies, in a cell of 32 formula units, as a (001) film at +2% strain: the number n changes"], "method": "Plane-wave PAW DFT in our DFT code, with static nuclei, in a neutral periodic cell of 32 formula units, Hf30Sc2O63. Structures were searched with the learned potential PET-MAD, which also proposed the steps, and relaxed on r²SCAN+rVV10's forces at the k-point (¼, ¼, ¼). Values in r²SCAN, PBEsol and LDA are each relaxed again in that functional, on its own lattice, and HSE06's are single points on the r²SCAN+rVV10 structures. Energies, gaps and charges are taken on four k-points that include Γ, after a search for lower electronic states, which also tries spin in the main method, and in the others if the gap is narrow. A gap is between the last filled and the first empty level there, a defect's included. The smooth cutoff is centred at 570 eV, or 510 eV in HSE06. The film is a bulk cell with no surfaces, whose plane is held at this strain from the same composition's stress-free polar phase (positive is tensile). It can stretch and shear out of that plane. The polar phase's long axis is a, its polar and spacer layers alternate along b, and its polar axis is c. Space groups are those of the pure oxides. Each phase was tested for a plateau by relaxing its atoms further, towards 0.001 eV/Å, and then its cell if they moved, and any fall of over 0.5 meV per formula unit was kept. The cations are in one fixed quasi-random arrangement. Coordinations are Hoppe's effective ones, with their weighted bond lengths. PET-MAD tried each compensating vacancy or guest anion on each site in turn, separately in each stress-free phase. The search for the tetragonal phase leans against forms in which Hf and Zr lose their eighth bond, and of two searches for a sevenfold phase, one that keeps it whole is preferred to one that half collapses. Each rival phase is clamped to the same plane, in the lowest of the orientations that fit it best. The polar phase has the film's named orientation, and is listed again in its own lowest one, which is the fair match for its rivals. Lattices are in the first one's axes. The orientations that are tried follow the pure phase's shape and symmetry, so with dopants or vacancies an untried one can lie lower. The other methods keep the main one's orientations, which needn't be their lowest, as the functionals differ in how far they favour a denser one. A phase that wasn't found may last in an orientation that fits less well. Two cells' levels are lined up by the mean electrostatic potential at their O atoms. There is no vibrational, surface or interface energy.", "known_errors": ["The checks against measurements give mean differences, for r²SCAN+rVV10 unless another method is named. Our marks were set beforehand. A value's is in brackets, and changes between compositions or stresses have to be within 50% of their size, with 80% going the right way.", "The polar phase's lattice constants, against measured ones of HfO2 with Ce, Y or Zr and of ZrO2: 0.6% off on 16 values (mark 1%). This met our marks.", "The HSE06 gap, against a film of Hf0.5Zr0.5O2: 6% too high on 1 value (mark 10%). This met our marks.", "The tetragonal phase's energy over the monoclinic's at 0 K, against the heats of that change in hot HfO2 and ZrO2: 28% too high on 2 values (mark 30%); the change is 98% off. This missed our marks.", "Whether the dopants with which one lab found a high remanent polarisation (Y, La, Sr, Ba, Nd, Sm and Er) favour polar over monoclinic HfO2, at 6.25%, more than those with a low one (Al, Ga, In, Mg, Co and Ni): 42 of 42 pairs go the right way. This met our marks. The order within either group wasn't tested.", "Which way HfO2's phases move with more Y, Sr, Ba, Mg or Ce, against experiment: 5 of 6 go the right way. This met our marks. The wrong one is Mg's.", "Other dopants weren't checked, nor the effects of vacancies or strain.", "VASP's r²SCAN+rVV10 differs by 6% on 23 energies (of 36 meV per formula unit on average).", "In undoped crystals, on 33 energies (of 47 meV per formula unit on average), the differences from the RPA are 6% for r²SCAN+rVV10, 33% for r²SCAN, 13% for PBEsol, 35% for LDA and 50% for HSE06.", "A doped cell's stress-free phases are searched twice, the second time harder. So a lower form may remain.", "Another quasi-random arrangement of the dopants changed 84 energies between phases by 24% on average, and 28 meV per formula unit at most."], "energy_over_the_polar_phase_meV_per_formula_unit": {"monoclinic (P2₁/c)": {"r²SCAN+rVV10": -78.4, "r²SCAN": -94.5, "PBEsol": -92.1, "LDA": -82.7, "HSE06": -95.1, "methods_agree_on_the_sign": "yes"}, "antipolar orthorhombic (Pbca)": {"r²SCAN+rVV10": -26.7, "r²SCAN": -20.4, "PBEsol": -23.3, "LDA": -27.3, "HSE06": -14.6, "methods_agree_on_the_sign": "yes"}, "best-oriented polar": {"r²SCAN+rVV10": -15.7, "r²SCAN": -15.5, "PBEsol": -14.1, "LDA": -14.1, "HSE06": -12.0, "methods_agree_on_the_sign": "yes"}}, "lowest_of_these": {"r²SCAN+rVV10": "monoclinic", "r²SCAN": "monoclinic", "PBEsol": "monoclinic", "LDA": "monoclinic", "HSE06": "monoclinic"}, "changes": {"from": "HfO2 with Sc on 6.25% of the cation sites and compensating vacancies on 1.56% of the O sites, as a (001) film at 0% biaxial strain", "the monoclinic (P2₁/c) phase's energy over that of the polar phase in the film's named orientation, in meV per formula unit": {"r²SCAN+rVV10": -39.5, "r²SCAN": -41.7, "PBEsol": -38.8, "LDA": -39.1, "HSE06": -37.2, "methods_agree_on_the_sign": "yes"}, "the antipolar orthorhombic (Pbca) phase's energy over that of the polar phase in the film's named orientation, in meV per formula unit": {"r²SCAN+rVV10": -12.5, "r²SCAN": -9.6, "PBEsol": -11.6, "LDA": -13.8, "HSE06": -4.1, "methods_agree_on_the_sign": "yes"}, "the best-oriented polar phase's energy over that of the polar phase in the film's named orientation, in meV per formula unit": {"r²SCAN+rVV10": -15.7, "r²SCAN": -15.5, "PBEsol": -14.1, "LDA": -14.1, "HSE06": -12.0, "methods_agree_on_the_sign": "yes"}, "the polar phase's gap, in eV": {"r²SCAN+rVV10": 0.01, "r²SCAN": 0.02, "PBEsol": 0.02, "LDA": 0.01, "HSE06": 0.01, "methods_agree_on_the_sign": "too close to tell"}, "the polar phase's last filled and first empty levels, in eV": {"HSE06": [-0.04, -0.03]}}, "phases": {"polar orthorhombic (Pca2₁)": {"search": "PET-MAD relaxed 17 starts, of which 17 kept this phase, and r²SCAN+rVV10 refined 1.", "r²SCAN+rVV10": {"a_b_c_A": [5.329, 5.119, 4.999], "angles_deg": [89.8, 89.8, 90.0], "volume_per_cation_site_A3": 34.09, "by_element": {"Sc": {"coordination": 6.0, "bond_A": 2.147, "bader_charge_e": 2.12}, "Hf": {"coordination": 6.6, "bond_A": 2.14, "bader_charge_e": 2.73}, "O": {"coordination": 3.4, "bond_A": 2.14, "bader_charge_e": -1.37}}, "mean_anion_shifts_from_fluorite_A": {"tetragonal_along_a": 0.364, "polar_along_c": 0.253, "antipolar_along_c": 0.262}, "mean_stress_in_the_plane_GPa": 8.6, "rms_shift_from_the_pure_phase_A": 0.09}, "r²SCAN": {"a_b_c_A": [5.345, 5.13, 5.016], "angles_deg": [89.8, 89.8, 90.0]}, "PBEsol": {"a_b_c_A": [5.326, 5.118, 4.994], "angles_deg": [89.8, 89.8, 90.0]}, "LDA": {"a_b_c_A": [5.278, 5.076, 4.945], "angles_deg": [89.8, 89.8, 90.0]}, "gap_eV": {"r²SCAN+rVV10": 3.9, "r²SCAN": 4.01, "PBEsol": 3.54, "LDA": 3.47, "HSE06": 5.07}, "lowest_sites_found": [{"what": "anion vacancy", "bonded_sites": ["Hf", "Hf", "Sc"], "nearest_dopant_A": 2.1}]}, "monoclinic (P2₁/c)": {"search": "PET-MAD relaxed 18 starts, of which 18 kept this phase, and r²SCAN+rVV10 refined 2.", "r²SCAN+rVV10": {"a_b_c_A": [5.329, 5.119, 5.117], "angles_deg": [90.2, 99.7, 90.0], "volume_per_cation_site_A3": 34.4, "by_element": {"Sc": {"coordination": 6.1, "bond_A": 2.122, "bader_charge_e": 2.11}, "Hf": {"coordination": 6.6, "bond_A": 2.121, "bader_charge_e": 2.72}, "O": {"coordination": 3.4, "bond_A": 2.123, "bader_charge_e": -1.36}}, "mean_stress_in_the_plane_GPa": 0.0}, "r²SCAN": {"a_b_c_A": [5.345, 5.13, 5.131], "angles_deg": [90.2, 99.7, 90.0]}, "PBEsol": {"a_b_c_A": [5.326, 5.118, 5.118], "angles_deg": [90.2, 99.9, 90.0]}, "LDA": {"a_b_c_A": [5.278, 5.076, 5.074], "angles_deg": [90.2, 100.0, 90.0]}, "gap_eV": {"r²SCAN+rVV10": 4.02, "r²SCAN": 4.11, "PBEsol": 3.64, "LDA": 3.56, "HSE06": 5.19}, "last_filled_and_first_empty_levels'_shifts_from_the_polar_phase_eV": {"HSE06": [0.11, 0.23]}, "lowest_sites_found": [{"what": "anion vacancy", "bonded_sites": ["Hf", "Hf", "Sc"], "nearest_dopant_A": 2.1}]}, "antipolar orthorhombic (Pbca)": {"search": "PET-MAD relaxed 18 starts, of which 18 kept this phase, and r²SCAN+rVV10 refined 1.", "r²SCAN+rVV10": {"a_b_c_A": [5.329, 5.119, 4.922], "angles_deg": [90.2, 89.6, 90.0], "volume_per_cation_site_A3": 33.57, "by_element": {"Sc": {"coordination": 6.3, "bond_A": 2.156, "bader_charge_e": 2.12}, "Hf": {"coordination": 6.7, "bond_A": 2.143, "bader_charge_e": 2.73}, "O": {"coordination": 3.4, "bond_A": 2.142, "bader_charge_e": -1.37}}, "mean_stress_in_the_plane_GPa": 7.2}, "r²SCAN": {"a_b_c_A": [5.345, 5.13, 4.938], "angles_deg": [90.2, 89.6, 90.0]}, "PBEsol": {"a_b_c_A": [5.326, 5.118, 4.92], "angles_deg": [90.2, 89.6, 90.0]}, "LDA": {"a_b_c_A": [5.278, 5.076, 4.876], "angles_deg": [90.2, 89.6, 90.0]}, "gap_eV": {"r²SCAN+rVV10": 4.01, "r²SCAN": 4.12, "PBEsol": 3.65, "LDA": 3.56, "HSE06": 5.2}, "last_filled_and_first_empty_levels'_shifts_from_the_polar_phase_eV": {"HSE06": [-0.09, 0.04]}, "lowest_sites_found": [{"what": "anion vacancy", "bonded_sites": ["Hf", "Hf", "Sc"], "nearest_dopant_A": 2.0}]}, "tetragonal (P4₂/nmc)": {"search": "PET-MAD relaxed 1 start, of which 0 kept this phase, and r²SCAN+rVV10 refined 1.", "not_found": "In r²SCAN+rVV10 it relaxed to a structure nearer to the polar phase. It ended 0.35 Å rms from the pure polar phase, with 6 atoms over 0.7 Å from its sites, and 48% of the way to the tetragonal phase. That end lies at +19.3 meV per formula unit from the polar phase."}, "non-polar orthorhombic (Pbcn)": {"search": "PET-MAD relaxed 2 starts, of which 0 kept this phase, and r²SCAN+rVV10 refined 1.", "not_found": "In r²SCAN+rVV10 it relaxed to a structure nearer to the polar phase. It ended 0.08 Å rms from the pure polar phase, with 0 atoms over 0.7 Å from its sites, and 7% of the way to the Pbcn phase. That end lies at -15.7 meV per formula unit from the polar phase."}, "best-oriented polar": {"search": "PET-MAD relaxed 18 starts, of which 18 kept this phase, and r²SCAN+rVV10 refined 2.", "r²SCAN+rVV10": {"a_b_c_A": [5.329, 5.119, 4.961], "angles_deg": [89.8, 90.3, 90.0], "volume_per_cation_site_A3": 33.83, "by_element": {"Sc": {"coordination": 6.1, "bond_A": 2.145, "bader_charge_e": 2.12}, "Hf": {"coordination": 6.6, "bond_A": 2.136, "bader_charge_e": 2.73}, "O": {"coordination": 3.4, "bond_A": 2.136, "bader_charge_e": -1.37}}, "mean_stress_in_the_plane_GPa": 6.1}, "r²SCAN": {"a_b_c_A": [5.345, 5.13, 4.978], "angles_deg": [89.8, 90.3, 90.0]}, "PBEsol": {"a_b_c_A": [5.326, 5.118, 4.96], "angles_deg": [89.8, 90.3, 90.0]}, "LDA": {"a_b_c_A": [5.278, 5.076, 4.914], "angles_deg": [89.8, 90.3, 90.0]}, "gap_eV": {"r²SCAN+rVV10": 3.94, "r²SCAN": 4.04, "PBEsol": 3.58, "LDA": 3.52, "HSE06": 5.12}, "last_filled_and_first_empty_levels'_shifts_from_the_polar_phase_eV": {"HSE06": [-0.01, 0.03]}}}, "r²SCAN+rVV10_structure_of_the_polar_phase": {"cell_A": [[10.657, 0.0, 0.0], [0.0, 10.238, 0.0], [0.031, 0.032, 9.997]], "fractional_positions": {"Sc": "0.0155 0.0036 0.0030; 0.2219 0.5300 0.2620", "Hf": "0.0159 0.0089 0.4977; 0.9860 0.2439 0.2462; 0.9829 0.2411 0.7507; 0.0182 0.5073 0.0029; 0.0164 0.5062 0.5024; 0.9827 0.7451 0.2476; 0.9835 0.7424 0.7528; 0.2318 0.0100 0.2506; 0.2305 0.0033 0.7469; 0.2579 0.2305 0.9802; 0.2653 0.2432 0.4988; 0.2346 0.5072 0.7497; 0.2646 0.7430 0.9995; 0.2660 0.7444 0.5022; 0.5156 0.0071 0.0026; 0.5171 0.0040 0.5028; 0.5018 0.2348 0.2580; 0.4858 0.2418 0.7496; 0.5128 0.5080 0.9978; 0.5132 0.5093 0.4968; 0.4821 0.7417 0.2487; 0.4846 0.7414 0.7504; 0.7402 0.0059 0.2499; 0.7348 0.0082 0.7523; 0.7679 0.2426 0.0000; 0.7691 0.2429 0.5008; 0.7334 0.5103 0.2491; 0.7335 0.5079 0.7493; 0.7669 0.7414 0.9975; 0.7673 0.7426 0.5011", "O": "0.1434 0.1493 0.1245; 0.1142 0.1451 0.3730; 0.1366 0.1412 0.6219; 0.1155 0.1424 0.8701; 0.0794 0.4069 0.1764; 0.1810 0.4096 0.4313; 0.0672 0.4080 0.6802; 0.1844 0.4069 0.9292; 0.1297 0.6535 0.1250; 0.1099 0.6477 0.3780; 0.1387 0.6413 0.6258; 0.1131 0.6385 0.8747; 0.0675 0.9134 0.1861; 0.1852 0.9123 0.4301; 0.0670 0.9062 0.6748; 0.1825 0.9052 0.9236; 0.3881 0.1394 0.1214; 0.3672 0.1091 0.3711; 0.3893 0.1104 0.6217; 0.3633 0.1005 0.8706; 0.4252 0.3476 0.4121; 0.3176 0.3403 0.6770; 0.4259 0.3427 0.9280; 0.3834 0.6066 0.1246; 0.3625 0.6153 0.3762; 0.3874 0.6070 0.6250; 0.3626 0.6092 0.8736; 0.3203 0.8496 0.1737; 0.4336 0.8429 0.4283; 0.3197 0.8414 0.6779; 0.4348 0.8409 0.9294; 0.6422 0.1409 0.1279; 0.6194 0.1391 0.3794; 0.6391 0.1427 0.6274; 0.6098 0.1420 0.8780; 0.5580 0.4056 0.1744; 0.6775 0.4034 0.4226; 0.5663 0.4066 0.6734; 0.6795 0.4068 0.9257; 0.6342 0.6418 0.1234; 0.6113 0.6412 0.3729; 0.6365 0.6408 0.6226; 0.6133 0.6419 0.8730; 0.5655 0.9131 0.1821; 0.6844 0.9074 0.4289; 0.5677 0.9079 0.6792; 0.6806 0.9098 0.9310; 0.8883 0.1110 0.1241; 0.8657 0.1086 0.3742; 0.8881 0.1078 0.6236; 0.8588 0.1135 0.8711; 0.8185 0.3455 0.1774; 0.9321 0.3431 0.4263; 0.8185 0.3438 0.6760; 0.9338 0.3426 0.9291; 0.8848 0.6064 0.1242; 0.8606 0.6078 0.3739; 0.8876 0.6092 0.6248; 0.8619 0.6056 0.8738; 0.8163 0.8401 0.1769; 0.9319 0.8430 0.4278; 0.8164 0.8415 0.6798; 0.9303 0.8388 0.9281"}}, "run_times": ["one phase's search with PET-MAD, and its r²SCAN+rVV10 relaxations in our DFT code, 5 runs (95 atoms): 493 to 1,087 s each on 4 vCPUs (AMD EPYC).", "one phase's search with PET-MAD, and its r²SCAN+rVV10 relaxations in our DFT code, 5 runs (95 atoms): 920 to 1,996 s each on 8 vCPUs (AMD EPYC).", "tighter r²SCAN+rVV10 relaxations of the phases in our DFT code, 5 runs (95 atoms): 69 to 164 s each on 8 vCPUs (AMD EPYC 9755, Intel Xeon).", "one phase's r²SCAN+rVV10 relaxations in our DFT code as a clamped film, with starts and steps from PET-MAD, 6 runs (95 atoms): 172 to 547 s each on 8 vCPUs (AMD EPYC 9755).", "r²SCAN+rVV10 single points in our DFT code, with a search for lower electronic states and Bader charges (95 atoms): 2,113 s on 8 vCPUs (AMD EPYC 9755).", "the phases, bands and saddle relaxed again in r²SCAN, in our DFT code, with steps from PET-MAD (95 atoms): 3,221 s on 8 vCPUs (Intel Xeon 6975P-C).", "tighter r²SCAN relaxations of the phases in our DFT code (95 atoms): 221 s on 8 vCPUs (AMD EPYC 9755).", "r²SCAN single points in our DFT code, with a search for lower electronic states (95 atoms): 955 s on 8 vCPUs (Intel Xeon 6975P-C).", "the phases, bands and saddle relaxed again in PBEsol, in our DFT code, with steps from PET-MAD (95 atoms): 2,046 s on 8 vCPUs (AMD EPYC 9755).", "tighter PBEsol relaxations of the phases in our DFT code (95 atoms): 236 s on 8 vCPUs (AMD EPYC 9755).", "PBEsol single points in our DFT code, with a search for lower electronic states (95 atoms): 265 s on 8 vCPUs (AMD EPYC 9755).", "the phases, bands and saddle relaxed again in LDA, in our DFT code, with steps from PET-MAD (95 atoms): 2,832 s on 8 vCPUs (AMD EPYC 9755).", "tighter LDA relaxations of the phases in our DFT code (95 atoms): 184 s on 8 vCPUs (AMD EPYC 9755).", "LDA single points in our DFT code, with a search for lower electronic states (95 atoms): 238 s on 8 vCPUs (AMD EPYC 9755).", "HSE06 single points in our DFT code, with a search for lower electronic states, 2 runs (95 atoms): 37 to 73 s each on one H100."]}